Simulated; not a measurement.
{"formula": "BaSr3Bi2O", "space_group": "I4mm", "property": "Pockels effect", "method": {"name": "r²SCAN perturbation theory for χ⁽²⁾, the Raman tensors and the Born charges, and r²SCAN+rVV10 finite displacements for the vibrations at Γ, in a clamped cell at 0 K and at low optical frequency", "program": "The DFT code, with our own scripts for combining those by Veithen, Gonze and Ghosez's formula", "known_error": "In our tests on three crystals whose gaps in r²SCAN are under 1.5 eV, CdSe's r was 0.9 times the measured one, GaAs's 1.4 times, and CuCl's had the wrong sign."}, "notes": ["r is in Voigt's notation, with x, y and z along a, b and c. Symmetry gives the entries that aren't listed, and all change sign in the inverted crystal.", "Each largest value is over all polarisations of the light and directions of the field. The field's sense, which isn't given, is the one that makes r positive, and its parts' signs follow that.", "A field E changes the refractive index n by −n³rE/2.", "If spin–orbit coupling, which this response leaves out, makes the real gap narrower than r²SCAN's is without it, the electrons' response is probably larger, and if it closes or inverts the gap these values don't hold.", "Where a cation has a lone pair, as Pb, Bi and Sn can, r²SCAN can greatly overstate the polar distortion, as it did in PbTiO₃ and Sn₂P₂S₆.", "The tests that give the known error had no compound of Bi.", "The remaining notes are on the crystal's structure and ground state.", "The ground state's two gaps alone don't show whether spin–orbit coupling has inverted the bands.", "Without spin–orbit coupling, the gap in r²SCAN+rVV10 of a compound of Pb, Bi or Po can be far wider than the real one, as it is in PbTe and Bi₂Te₃.", "With spin–orbit coupling a gap in r²SCAN+rVV10 is usually too narrow, unless the bands are inverted, so it needn't be nearer the real one than the gap without."], "structure": {"cell": {"a": 5.041, "c": 17.966}, "sites": [["Ba", "2a", 0, 0, 0], ["Sr", "2a", 0, 0, 0.3346], ["Sr", "4b", 0, 0.5, 0.1768], ["Bi", "2a", 0, 0, 0.5391], ["Bi", "2a", 0, 0, 0.8094], ["O", "2a", 0, 0, 0.1913]], "relaxed_in": "r²SCAN+rVV10", "starting_structure": "a calculated one, made by putting other elements into a structure from the Materials Project or the Crystallography Open Database and relaxing it with the learned potential PET-OMat"}, "values": {"largest_r_pm_per_V": 3.05, "largest_n3r_pm_per_V": 75.5, "largest_n3r_over_the_permittivity_along_the_field_pm_per_V": 4.54, "of_the_largest_r": {"light_polarised": "at θ = 90° from z, at any φ", "field": "along c", "electrons_part_pm_per_V": 0.93, "ions_part_pm_per_V": 2.12, "clamped_permittivity_along_the_field": 16.6, "vibrations_that_give_most": [{"frequency_cm-1": 75, "part_pm_per_V": 1.41, "kinetic_energy": "66% on Bi and 31% on Ba"}, {"frequency_cm-1": 100, "part_pm_per_V": 0.59, "kinetic_energy": "61% on Bi, 22% on Sr and 17% on Ba"}, {"frequency_cm-1": 252, "part_pm_per_V": 0.23, "kinetic_energy": "82% on O and 14% on Sr"}]}, "r_pm_per_V": {"r13": -3.05, "r33": 2.45, "r51": -2.31}, "electrons_parts_pm_per_V": {"r13": -0.93, "r33": 0.99, "r51": -1.02}, "ions_parts_pm_per_V": {"r13": -2.12, "r33": 1.47, "r51": -1.29}, "refractive_indices_for_light_polarised": {"across c": 2.914, "along c": 2.783}}, "ground_state": {"method": "r²SCAN+rVV10", "program": "dft", "energy_above_hull_meV_per_atom": 0, "magnetic_order": "none"}, "notes_on_the_results": {"notes": ["The electrons' response keeps r²SCAN's own gap, which is about 1.1 eV on its k-mesh, though a mesh can miss the band edges. The cell is clamped, as above its acoustic resonances, so the part that a piezoelectric strain adds is left out.", "The product n³r is largest for about the same light and field as r.", "The ratio of n³r to the clamped permittivity along the field is largest for about the same light and field as r."]}, "run_times": {"this_property": ["r²SCAN DFPT Raman tensors and χ⁽²⁾ with their ground state (7 atoms, 5×5×5 k-mesh, 15×15×15 k-mesh for the density and further k-points of its own for the field's response): 7.9 min on 16 vCPUs (AMD EPYC).", "r²SCAN+rVV10 finite-difference Γ-point phonons with their ground state (7 atoms, 100 k-points): 39 s on 16 vCPUs (Intel Xeon).", "r²SCAN DFPT permittivity and Born charges with their ground state (7 atoms, 100 k-points, 1,600-point k-mesh for the density and further k-points of its own for the field's response): 66 s on 16 vCPUs (Intel Xeon 6975P-C).", "Together these used 2.6 vCPU-hours."]}}